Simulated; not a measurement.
{"material": "amorphous Fe₆₀Co₂₈B₆Zr₆", "nominal_atomic_percent": {"B": 6.0, "Co": 28.0, "Fe": 60.0, "Zr": 6.0}, "how_its_cells_were_made": "The learned potential PET-OMat-S 1.0 cooled 4 melts of about 100 atoms (starting temperature 2800 to 3000 K) at 76 to 81 K/ps, with its pressure corrected to DFT's, to 45% of their starting temperature, and then to 300 K in a few ps. VASP, in r²SCAN at one k-point, with collinear spin from a ferromagnetic start, then relaxed each glass's atoms and volume at 0 K. So fast a quench leaves more disorder than a real glass has, and the composition may really crystallise or unmix.", "cell": "Number 3 of 4. One cell's values scatter about the glass's.", "atoms_in_the_cell": {"B": 6, "Co": 28, "Fe": 60, "Zr": 6}, "structure": {"method": "A learned potential's quench, relaxed in r²SCAN by VASP.", "cubic_cell_side_angstrom": 10.62, "positions_angstrom": {"B": [[6.08, 2.12, 8.08], [3.44, 4.62, 3.47], [8.26, 3.51, 2.68], [5.17, 8.96, 8.05], [3.03, 2.42, 5.65], [4.83, 4.82, 6.54]], "Co": [[9.55, 0.21, 7.59], [4.45, 0.87, 2.52], [9.46, 1.64, 5.25], [8.37, 6.8, 10.24], [1.37, 8.95, 2.14], [6.84, 5.45, 9.37], [1.21, 2.32, 4.95], [7.81, 6.97, 7.34], [1.88, 1.84, 9.54], [5.06, 5.25, 2.33], [9.5, 5.66, 8.11], [3.49, 2.68, 3.65], [5.23, 9.15, 1.67], [1.31, 4.22, 3.22], [10.52, 6.25, 10.24], [5.37, 7.28, 3.6], [7.51, 8.94, 0.5], [7.45, 3.45, 4.88], [8.23, 1.65, 3.37], [3.28, 7.66, 8.16], [9.65, 8.46, 8.89], [0.53, 0.22, 5.95], [2.96, 3.84, 9.87], [8.12, 7.28, 4.61], [1.54, 9.13, 4.76], [1.41, 9.17, 7.48], [2.36, 3.19, 7.42], [9.62, 4.68, 1.81]], "Fe": [[5.51, 9.72, 4.23], [10.2, 6.03, 3.9], [3.41, 9.99, 8.61], [0.88, 6.56, 1.63], [9.78, 3.73, 4.24], [0.82, 4.15, 0.55], [6.53, 5.84, 5.68], [4.29, 6.66, 5.7], [10.1, 8.38, 3.4], [6.42, 3.07, 10.0], [2.99, 5.41, 7.69], [8.8, 6.89, 1.91], [0.45, 0.31, 1.03], [4.53, 8.24, 10.05], [8.08, 1.84, 8.83], [4.86, 3.98, 8.47], [6.67, 0.35, 2.19], [4.12, 1.74, 8.79], [4.45, 2.69, 0.75], [7.28, 8.52, 2.87], [0.87, 4.44, 8.8], [8.22, 2.21, 0.86], [0.9, 6.87, 8.21], [3.45, 9.21, 3.26], [2.01, 0.61, 3.09], [6.25, 6.98, 1.13], [6.13, 8.3, 6.23], [7.26, 4.7, 1.03], [8.85, 5.27, 5.87], [5.22, 4.27, 4.48], [2.0, 7.16, 6.16], [10.09, 8.55, 0.6], [10.45, 0.13, 3.72], [7.41, 1.66, 6.48], [8.96, 4.12, 9.83], [0.7, 5.12, 6.13], [7.19, 4.04, 7.48], [5.34, 6.46, 7.88], [2.94, 4.47, 5.42], [5.89, 1.53, 4.39], [6.77, 8.03, 9.11], [10.25, 2.11, 10.18], [3.59, 0.58, 4.94], [2.12, 2.35, 1.44], [2.44, 0.9, 7.08], [4.91, 2.69, 6.36], [2.41, 6.15, 10.08], [8.95, 10.28, 2.0], [0.67, 10.46, 9.21], [3.67, 9.09, 6.18], [7.43, 5.4, 3.36], [8.9, 10.53, 10.08], [7.49, 9.82, 7.72], [1.65, 8.4, 10.11], [5.37, 0.23, 6.84], [10.37, 2.28, 2.4], [2.92, 4.84, 1.53], [3.53, 7.4, 1.4], [4.8, 5.42, 10.53], [6.23, 3.01, 2.42]], "Zr": [[10.11, 2.88, 7.24], [6.01, 0.22, 9.9], [2.39, 6.77, 3.73], [7.96, 10.09, 4.98], [10.02, 8.04, 6.21], [3.11, 10.48, 0.58]]}}, "density": {"method": "The volume that VASP's r²SCAN gave after the learned potential's quench.", "known_error": "Against 31 measured amorphous metals it was 3% high on average, and its root-mean-square error in a change was 9%.", "g_per_cm3": 7.78}}